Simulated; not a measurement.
{"formula": "Mn2Pd9Cu", "space_group": "P4/mmm", "property": "magnetic moments under pressure", "method": {"name": "r²SCAN, from cells of slightly less and more volume with the shape and atoms relaxed, at 0 K", "program": "dft", "known_error": "In our tests of r²SCAN on three strongly magnetic metals, the net moment's fall with pressure was within 12% of the measured one in two of them, but three times too small in YFe₂, and in 29 crystals whose d ln m/d ln V was 1 or more, another meta-GGA found no magnetic order in half, and typically differed by a factor of two in the rest."}, "notes": ["The remaining notes are on the crystal's structure and ground state.", "r²SCAN can give a metal moments that are too large, or that the real one lacks, and can choose the wrong order."], "caution": "The crystal's structure or ground state is in some doubt; see the notes after the results.", "values": {"log_moment_slope_with_log_volume": 0.28, "hydrostatic_bulk_modulus_GPa": 167}, "structure": {"cell": {"a": 3.889, "c": 11.599}, "sites": [["Mn", "2g", 0, 0, 0.3311], ["Pd", "1c", 0.5, 0.5, 0], ["Pd", "2e", 0, 0.5, 0.5], ["Pd", "2h", 0.5, 0.5, 0.3318], ["Pd", "4i", 0, 0.5, 0.1634], ["Cu", "1a", 0, 0, 0]], "relaxed_in": "r²SCAN", "starting_structure": "a calculated one from the Alexandria database"}, "ground_state": {"method": "r²SCAN", "program": "dft", "energy_above_hull_meV_per_atom": 12, "magnetic_order": "antiferromagnetic", "kind_of_order_is_decided_in_this_method": false}, "notes_on_the_results": {"notes": ["With 2% less and more volume (steps of 0.02 in ln V), and the shape and atoms relaxed, in the same magnetic order, the pressure changes by +3.52 and −3.16 GPa, which is a bulk modulus of 167 GPa. Each 1% of volume changes a by 0.34% and c by 0.32%.", "The integral of the spin density's size, which is 0.89 μB per atom, changes by −0.59% when squeezed and by +0.54% when stretched, so d ln m/d ln V is 0.28.", "The remaining notes are on the crystal's structure and ground state.", "The magnetic order is undecided, since the lowest states are too close to rank with confidence."]}, "run_times": {"this_property": ["r²SCAN relaxation in a fixed cell, 7 runs (24 atoms, 324 k-points, spin-polarised): from 90 s (1 step) to 3.7 min (3 steps) on 16 vCPUs (Intel Xeon), summing to 17 min."]}}